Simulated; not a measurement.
{"formula": "Y5Te4Se", "space_group": "I4/mmm", "property": "relaxed structure and formation energy", "method": {"name": "r²SCAN+rVV10", "program": "dft"}, "notes": ["A learned potential took the relaxation's first steps, and DFT finished it. No distortion of lower symmetry was looked for, except any that an order of spins or orbitals brings, so the crystal may be unstable against one.", "The values with spin–orbit coupling rest on a further run, with no atom moved. All the others leave it out.", "The hull is built from a list of measured and predicted phases of these elements, in the same method. Most of those were relaxed by a learned potential and then loosely by DFT, which in a few left the potential's cell as it was.", "In our tests the cohesive energies of 22 transition metals missed by 0.4 eV per atom on average, and a compound carries its elements' errors in proportion.", "The states at the Fermi level are averaged over about 0.1 eV.", "A label such as Y1 counts that element's sites, in the structure's order.", "The formation energy is relative to hcp Y (ferromagnetic in r²SCAN+rVV10, unlike the real metal; the moments lower that metal by about 40 meV per Y atom), trigonal Te and trigonal Se.", "Our list of phases has no other structure of this formula, so none was compared."], "values": {"formation_energy_eV_per_atom": -1.638, "energy_above_hull_meV_per_atom": 48, "cohesive_energy_eV_per_atom": 5.08, "band_gap_eV": 0.0, "states_at_fermi_level_per_eV_per_atom": 0.45, "unenhanced_sommerfeld_coefficient_mJ_per_K2_per_mol_of_atoms": 1.07, "density_g_per_cm3": 6.14, "volume_Å3_per_atom": 27.97, "magnetic_order": "none", "formation_energy_with_spin_orbit_eV_per_atom": -1.631, "band_gap_with_spin_orbit_eV": 0.0, "states_at_fermi_level_with_spin_orbit_per_eV_per_atom": 0.46, "dimensions_of_bonding": 3, "is_polar": false, "nearest_neighbours_Å": {"Y–Se": 2.74, "Y–Te": 3.02}, "neighbours": {"Y1": "4 Se at 2.99 Å and 2 Te at 3.19 Å [YSe₄Te₂ octahedron]", "Y2": "6 Te (4 at 3.06, 1 at 3.08 and 1 at 3.43 Å) [YTe₆ octahedron, uneven bonds, angles 77 to 103°]", "Y3": "1 Se at 2.74 Å and 5 Te (4 at 3.02 and 1 at 3.22 Å) [YSeTe₅ octahedron, angles 81 to 99°]", "Te1": "6 Y (4 at 3.02, 1 at 3.19 and 1 at 3.43 Å)", "Te2": "6 Y (4 at 3.06, 1 at 3.08 and 1 at 3.22 Å)", "Se": "6 Y (2 at 2.74 and 4 at 2.99 Å)"}, "shortest_distances_of_other_pairs_Å": {"Y–Y": 3.84}, "lowest_mixture_of_other_formulas": [{"formula": "YTe", "space_group": "P6_3/mmc", "share_of_atoms": 0.6, "formation_energy_eV_per_atom": -1.578, "structure_is_by_analogy": true}, {"formula": "Y2TeSe", "space_group": "P6_3/mmc", "share_of_atoms": 0.4, "formation_energy_eV_per_atom": -1.85, "structure_is_by_analogy": true}], "energy_above_that_mixture_meV_per_atom": 48}, "structure": {"cell": {"a": 4.227, "c": 31.311}, "sites": [["Y", "2a", 0, 0, 0], ["Y", "4e", 0, 0, 0.2116], ["Y", "4e", 0, 0, 0.4125], ["Te", "4e", 0, 0, 0.1018], ["Te", "4e", 0, 0, 0.3098], ["Se", "2b", 0, 0, 0.5]], "relaxed_in": "r²SCAN+rVV10", "before_relaxation": {"source": "a calculated one from the Alexandria database", "space_group": "I4/mmm", "cell": {"a": 4.24, "c": 31.701}, "sites": [["Y", "2a", 0, 0, 0], ["Y", "4e", 0, 0, 0.2126], ["Y", "4e", 0, 0, 0.4133], ["Te", "4e", 0, 0, 0.102], ["Te", "4e", 0, 0, 0.3104], ["Se", "2b", 0, 0, 0.5]]}}, "notes_on_the_results": {"notes": ["Through its 2 Te and 4 Se, Y1 shares edges with 12 Y, and corners with 6 Y (Y–Se/Te–Y 180°). Through its 6 Te, Y2 shares edges with 12 Y, and corners with 6 Y (Y–Te–Y 155 to 180°). Through its 5 Te and 1 Se, Y3 shares edges with 12 Y, and corners with 6 Y (Y–Se/Te–Y 163 to 180°).", "The YTe in the mixture lies 35 meV per atom below a measured form, which is in space group Fm-3m (COD 9008769).", "No lower state came from starting with parallel or opposed spins."], "on_the_method": {"known_error": "On compounds with a large volume per atom in our tests, it missed measured formation enthalpies by 0.06 eV per atom and volumes by 1.7% on average. Its competing phases and elements may have used any of our builds. Put on one zero, their energies agreed within 0.13 meV per atom in nine of ten, but about one magnetic run in fifty ended in another state."}}, "run_times": {"relaxation_and_ground_state": ["The learned potential PET-MAD, first guess at the structure, which DFT may not use (10 atoms): 14 s on 4 vCPUs (AMD EPYC).", "r²SCAN+rVV10 single point, 9 runs (10 atoms): from 10 s (144 k-points, light settings) to 27 s (144 k-points, spin-polarised, light settings) on 4 vCPUs (AMD EPYC), summing to 2.8 min.", "r²SCAN+rVV10 single point, 3 runs (20 atoms, spin-polarised, light settings): from 18 s (72 k-points) to 26 s (100 k-points) on 16 vCPUs (AMD EPYC), summing to 62 s.", "r²SCAN+rVV10 relaxation (10 atoms, 243 k-points, 5 steps): 14 s on 16 vCPUs (AMD EPYC).", "r²SCAN+rVV10 single point with band energies (10 atoms, 243 k-points, bands at 106 k-points): 12 s on 16 vCPUs (AMD EPYC).", "r²SCAN+rVV10 single point with density of states (10 atoms, 81 k-points, 648-point k-mesh for the density of states): 11 s on 16 vCPUs (AMD EPYC).", "r²SCAN+rVV10+SOC single point with density of states (10 atoms, 81 k-points, 648-point k-mesh for the density of states): 23 s on 16 vCPUs (AMD EPYC).", "Together these used 45 vCPU-minutes."]}}